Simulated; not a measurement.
{"formula": "BaFe2(P2O7)2", "space_group": "C2/c", "property": "infrared spectrum", "method": {"name": "r²SCAN+U (U = 2.5 eV on Fe), from the harmonic vibrations at Γ and the Born charges, with those charges from Berry phases, and with the electronic permittivity in HSE06", "program": "dft", "known_error": "In our tests of r²SCAN on 200 measured infrared and Raman lines of 41 crystals, half of the frequencies were within 1.6% and nine in ten within 7%, soft ones worst, but no intensity was compared with a measurement; none of those tests was on a magnet."}, "notes": ["In our tests HSE06's electronic permittivity was 5% below the measured one in MnO, and 7 to 25% below PBEsol+U's in four oxides.", "By symmetry, the optical modes are 28Ag + 29Bg, seen in Raman spectra alone; and 33Au + 33Bu, seen in infrared spectra alone.", "Only a few kinds of bond are examined in naming a mode's motion, so it may also stretch others.", "The lines are at their harmonic, transverse frequencies. Stability away from Γ wasn't calculated. Intensities are areas, averaged over directions and for a mole of the formula as it's written. A relative one has the largest as 100, and is null where symmetry forbids the line. Brackets give the direction of the field that is absorbed. Only the main shares of the kinetic energy are given.", "The remaining notes are on the crystal's structure and ground state.", "A real form can lie above another if it is made at high pressure or temperature. DFT can also misrank two forms, as r²SCAN puts rutile above anatase, and hcp Co above bcc.", "In our tests on oxides, the gap in r²SCAN with a U missed measured ones by 0.5 eV on average, and was about as often too wide as too narrow.", "r²SCAN+U can choose the wrong magnetic order, or give one to a crystal that really has none."], "caution": "The crystal's structure or ground state is in some doubt; see the notes after the results.", "structure": {"cell": {"a": 10.64, "b": 10.485, "c": 9.71, "beta": 103.21}, "sites": [["Ba", "4c", 0.25, 0.25, 0], ["Fe", "4a", 0, 0, 0], ["Fe", "4e", 0, 0.4506, 0.25], ["P", "8f", 0.0596, 0.3096, 0.5571], ["P", "8f", 0.2194, 0.0436, 0.2992], ["O", "8f", 0.0217, 0.1739, 0.5848], ["O", "8f", 0.0336, 0.4014, 0.8941], ["O", "8f", 0.0654, 0.3304, 0.4051], ["O", "8f", 0.1261, 0.0821, 0.1631], ["O", "8f", 0.1556, 0.0078, 0.4176], ["O", "8f", 0.1821, 0.4421, 0.2146], ["O", "8f", 0.1999, 0.3262, 0.6589]], "relaxed_in": "r²SCAN+U (U = 2.5 eV on Fe)", "starting_structure": "a measured one from the Crystallography Open Database"}, "values": {"infrared_active_lines": 66, "strongest_line_cm-1": 1116, "its_intensity_km_per_mol": 2700, "total_intensity_km_per_mol": 19374, "highest_polar_longitudinal_frequency_cm-1": 1244, "lines": [{"frequency_cm-1": 35, "symmetry": "Bu (⊥ b)", "relative_intensity": 1, "raman_active": false, "kinetic_energy": "Ba 76%"}, {"frequency_cm-1": 47, "symmetry": "Au (∥ b)", "relative_intensity": 0, "raman_active": false, "kinetic_energy": "Ba 96%"}, {"frequency_cm-1": 77, "symmetry": "Bu (⊥ b)", "relative_intensity": 0, "raman_active": false, "kinetic_energy": "Ba 75%, O 16%"}, {"frequency_cm-1": 80, "symmetry": "Au (∥ b)", "relative_intensity": 0, "raman_active": false, "kinetic_energy": "Ba 53%, O 31%"}, {"frequency_cm-1": 89, "symmetry": "Bg", "relative_intensity": null, "raman_active": true, "kinetic_energy": "O 76%, P 19%"}, {"frequency_cm-1": 89, "symmetry": "Au (∥ b)", "relative_intensity": 2, "raman_active": false, "kinetic_energy": "Ba 76%"}, {"frequency_cm-1": 99, "symmetry": "Bu (⊥ b)", "relative_intensity": 0, "raman_active": false, "kinetic_energy": "O 48%, Fe 19%, Ba 18%"}, {"frequency_cm-1": 104, "symmetry": "Bg", "relative_intensity": null, "raman_active": true, "kinetic_energy": "O 65%, P 21%", "motion": "turns P₂O₇ groups"}, {"frequency_cm-1": 108, "symmetry": "Ag", "relative_intensity": null, "raman_active": true, "kinetic_energy": "O 80%"}, {"frequency_cm-1": 110, "symmetry": "Au (∥ b)", "relative_intensity": 0, "raman_active": false, "kinetic_energy": "O 72%"}, {"frequency_cm-1": 116, "symmetry": "Bu (⊥ b)", "relative_intensity": 1, "raman_active": false, "kinetic_energy": "Ba 51%, O 26%"}, {"frequency_cm-1": 119, "symmetry": "Ag", "relative_intensity": null, "raman_active": true, "kinetic_energy": "O 85%"}, {"frequency_cm-1": 131, "symmetry": "Bu (⊥ b)", "relative_intensity": 0, "raman_active": false, "kinetic_energy": "O 64%"}, {"frequency_cm-1": 135, "symmetry": "Au (∥ b)", "relative_intensity": 0, "raman_active": false, "kinetic_energy": "O 46%, Ba 35%"}, {"frequency_cm-1": 139, "symmetry": "Bg", "relative_intensity": null, "raman_active": true, "kinetic_energy": "O 82%"}, {"frequency_cm-1": 140, "symmetry": "Ag", "relative_intensity": null, "raman_active": true, "kinetic_energy": "O 57%, P 31%", "motion": "shifts P₂O₇ groups"}, {"frequency_cm-1": 143, "symmetry": "Bg", "relative_intensity": null, "raman_active": true, "kinetic_energy": "O 76%"}, {"frequency_cm-1": 143, "symmetry": "Bu (⊥ b)", "relative_intensity": 0, "raman_active": false, "kinetic_energy": "O 66%"}, {"frequency_cm-1": 150, "symmetry": "Ag", "relative_intensity": null, "raman_active": true, "kinetic_energy": "O 77%"}, {"frequency_cm-1": 161, "symmetry": "Bu (⊥ b)", "relative_intensity": 0, "raman_active": false, "kinetic_energy": "O 71%, P 20%"}, {"frequency_cm-1": 162, "symmetry": "Au (∥ b)", "relative_intensity": 1, "raman_active": false, "kinetic_energy": "O 67%"}, {"frequency_cm-1": 174, "symmetry": "Bg", "relative_intensity": null, "raman_active": true, "kinetic_energy": "O 57%, Fe 22%, P 21%", "motion": "shifts P₂O₇ groups"}, {"frequency_cm-1": 175, "symmetry": "Au (∥ b)", "relative_intensity": 0, "raman_active": false, "kinetic_energy": "O 63%, Fe 25%"}, {"frequency_cm-1": 180, "symmetry": "Ag", "relative_intensity": null, "raman_active": true, "kinetic_energy": "O 79%, P 21%"}, {"frequency_cm-1": 196, "symmetry": "Bg", "relative_intensity": null, "raman_active": true, "kinetic_energy": "O 62%, P 20%, Fe 18%"}, {"frequency_cm-1": 197, "symmetry": "Bu (⊥ b)", "relative_intensity": 7, "raman_active": false, "kinetic_energy": "O 65%, Fe 28%"}, {"frequency_cm-1": 201, "symmetry": "Ag", "relative_intensity": null, "raman_active": true, "kinetic_energy": "O 66%, Fe 20%"}, {"frequency_cm-1": 207, "symmetry": "Au (∥ b)", "relative_intensity": 1, "raman_active": false, "kinetic_energy": "O 55%, Fe 28%, P 17%"}, {"frequency_cm-1": 207, "symmetry": "Bu (⊥ b)", "relative_intensity": 7, "raman_active": false, "kinetic_energy": "O 67%, Fe 23%"}, {"frequency_cm-1": 215, "symmetry": "Au (∥ b)", "relative_intensity": 1, "raman_active": false, "kinetic_energy": "O 58%, Fe 23%, P 19%"}, {"frequency_cm-1": 218, "symmetry": "Ag", "relative_intensity": null, "raman_active": true, "kinetic_energy": "O 72%, P 18%"}, {"frequency_cm-1": 219, "symmetry": "Bu (⊥ b)", "relative_intensity": 1, "raman_active": false, "kinetic_energy": "Fe 57%, O 39%"}, {"frequency_cm-1": 219, "symmetry": "Bg", "relative_intensity": null, "raman_active": true, "kinetic_energy": "O 75%, P 18%"}, {"frequency_cm-1": 225, "symmetry": "Au (∥ b)", "relative_intensity": 2, "raman_active": false, "kinetic_energy": "Fe 49%, O 40%"}, {"frequency_cm-1": 234, "symmetry": "Au (∥ b)", "relative_intensity": 0, "raman_active": false, "kinetic_energy": "O 70%, Fe 25%", "motion": "turns P₂O₇ groups"}, {"frequency_cm-1": 235, "symmetry": "Ag", "relative_intensity": null, "raman_active": true, "kinetic_energy": "O 78%, P 21%"}, {"frequency_cm-1": 237, "symmetry": "Bu (⊥ b)", "relative_intensity": 7, "raman_active": false, "kinetic_energy": "Fe 56%, O 40%"}, {"frequency_cm-1": 238, "symmetry": "Bg", "relative_intensity": null, "raman_active": true, "kinetic_energy": "O 89%"}, {"frequency_cm-1": 248, "symmetry": "Bu (⊥ b)", "relative_intensity": 7, "raman_active": false, "kinetic_energy": "O 71%, Fe 23%", "motion": "bends P₂O₇ groups"}, {"frequency_cm-1": 252, "symmetry": "Au (∥ b)", "relative_intensity": 2, "raman_active": false, "kinetic_energy": "O 65%, Fe 25%"}, {"frequency_cm-1": 254, "symmetry": "Bg", "relative_intensity": null, "raman_active": true, "kinetic_energy": "O 53%, Fe 34%"}, {"frequency_cm-1": 261, "symmetry": "Au (∥ b)", "relative_intensity": 0, "raman_active": false, "kinetic_energy": "O 57%, Fe 37%"}, {"frequency_cm-1": 265, "symmetry": "Ag", "relative_intensity": null, "raman_active": true, "kinetic_energy": "O 65%, Fe 24%"}, {"frequency_cm-1": 267, "symmetry": "Bu (⊥ b)", "relative_intensity": 16, "raman_active": false, "kinetic_energy": "Fe 60%, O 32%"}, {"frequency_cm-1": 281, "symmetry": "Bu (⊥ b)", "relative_intensity": 26, "raman_active": false, "kinetic_energy": "O 59%, Fe 36%", "motion": "stretches Fe–O"}, {"frequency_cm-1": 285, "symmetry": "Au (∥ b)", "relative_intensity": 27, "raman_active": false, "kinetic_energy": "O 57%, Fe 34%"}, {"frequency_cm-1": 287, "symmetry": "Bg", "relative_intensity": null, "raman_active": true, "kinetic_energy": "O 71%, Fe 23%", "motion": "bends P₂O₇ groups"}, {"frequency_cm-1": 296, "symmetry": "Bu (⊥ b)", "relative_intensity": 17, "raman_active": false, "kinetic_energy": "O 58%, Fe 37%"}, {"frequency_cm-1": 299, "symmetry": "Ag", "relative_intensity": null, "raman_active": true, "kinetic_energy": "O 89%", "motion": "bends P₂O₇ groups"}, {"frequency_cm-1": 303, "symmetry": "Bg", "relative_intensity": null, "raman_active": true, "kinetic_energy": "O 65%, Fe 23%"}, {"frequency_cm-1": 323, "symmetry": "Au (∥ b)", "relative_intensity": 0, "raman_active": false, "kinetic_energy": "O 55%, Fe 33%"}, {"frequency_cm-1": 334, "symmetry": "Bu (⊥ b)", "relative_intensity": 8, "raman_active": false, "kinetic_energy": "O 79%", "motion": "bends P₂O₇ groups"}, {"frequency_cm-1": 340, "symmetry": "Bg", "relative_intensity": null, "raman_active": true, "kinetic_energy": "O 81%", "motion": "bends P₂O₇ groups"}, {"frequency_cm-1": 344, "symmetry": "Ag", "relative_intensity": null, "raman_active": true, "kinetic_energy": "O 92%", "motion": "bends P₂O₇ groups"}, {"frequency_cm-1": 353, "symmetry": "Au (∥ b)", "relative_intensity": 0, "raman_active": false, "kinetic_energy": "O 81%", "motion": "bends P₂O₇ groups"}, {"frequency_cm-1": 360, "symmetry": "Bu (⊥ b)", "relative_intensity": 0, "raman_active": false, "kinetic_energy": "O 87%", "motion": "bends P₂O₇ groups"}, {"frequency_cm-1": 371, "symmetry": "Au (∥ b)", "relative_intensity": 4, "raman_active": false, "kinetic_energy": "O 83%", "motion": "bends P₂O₇ groups"}, {"frequency_cm-1": 379, "symmetry": "Bg", "relative_intensity": null, "raman_active": true, "kinetic_energy": "O 89%", "motion": "bends P₂O₇ groups"}, {"frequency_cm-1": 388, "symmetry": "Ag", "relative_intensity": null, "raman_active": true, "kinetic_energy": "O 86%", "motion": "bends P₂O₇ groups"}, {"frequency_cm-1": 391, "symmetry": "Bg", "relative_intensity": null, "raman_active": true, "kinetic_energy": "O 88%", "motion": "bends P₂O₇ groups"}, {"frequency_cm-1": 394, "symmetry": "Au (∥ b)", "relative_intensity": 0, "raman_active": false, "kinetic_energy": "O 90%", "motion": "bends P₂O₇ groups"}, {"frequency_cm-1": 400, "symmetry": "Bu (⊥ b)", "relative_intensity": 4, "raman_active": false, "kinetic_energy": "O 76%, Fe 20%", "motion": "bends P₂O₇ groups"}, {"frequency_cm-1": 401, "symmetry": "Ag", "relative_intensity": null, "raman_active": true, "kinetic_energy": "O 88%", "motion": "bends P₂O₇ groups"}, {"frequency_cm-1": 408, "symmetry": "Bg", "relative_intensity": null, "raman_active": true, "kinetic_energy": "O 95%", "motion": "bends P₂O₇ groups"}, {"frequency_cm-1": 412, "symmetry": "Au (∥ b)", "relative_intensity": 0, "raman_active": false, "kinetic_energy": "O 93%", "motion": "bends P₂O₇ groups"}, {"frequency_cm-1": 416, "symmetry": "Bu (⊥ b)", "relative_intensity": 3, "raman_active": false, "kinetic_energy": "O 97%", "motion": "bends P₂O₇ groups"}, {"frequency_cm-1": 418, "symmetry": "Ag", "relative_intensity": null, "raman_active": true, "kinetic_energy": "O 97%", "motion": "bends P₂O₇ groups"}, {"frequency_cm-1": 485, "symmetry": "Bg", "relative_intensity": null, "raman_active": true, "kinetic_energy": "O 81%, P 15%", "motion": "bends P₂O₇ groups"}, {"frequency_cm-1": 488, "symmetry": "Bu (⊥ b)", "relative_intensity": 6, "raman_active": false, "kinetic_energy": "O 81%", "motion": "bends P₂O₇ groups"}, {"frequency_cm-1": 491, "symmetry": "Bg", "relative_intensity": null, "raman_active": true, "kinetic_energy": "O 73%, P 27%", "motion": "bends P₂O₇ groups"}, {"frequency_cm-1": 497, "symmetry": "Ag", "relative_intensity": null, "raman_active": true, "kinetic_energy": "O 79%, P 20%", "motion": "bends P₂O₇ groups"}, {"frequency_cm-1": 502, "symmetry": "Bu (⊥ b)", "relative_intensity": 15, "raman_active": false, "kinetic_energy": "O 62%, P 34%", "motion": "bends P₂O₇ groups"}, {"frequency_cm-1": 503, "symmetry": "Au (∥ b)", "relative_intensity": 6, "raman_active": false, "kinetic_energy": "O 77%, P 19%", "motion": "bends P₂O₇ groups"}, {"frequency_cm-1": 515, "symmetry": "Ag", "relative_intensity": null, "raman_active": true, "kinetic_energy": "O 76%, P 24%", "motion": "bends P₂O₇ groups"}, {"frequency_cm-1": 518, "symmetry": "Au (∥ b)", "relative_intensity": 1, "raman_active": false, "kinetic_energy": "O 70%, P 24%", "motion": "bends P₂O₇ groups"}, {"frequency_cm-1": 525, "symmetry": "Ag", "relative_intensity": null, "raman_active": true, "kinetic_energy": "O 73%, P 27%", "motion": "bends P₂O₇ groups"}, {"frequency_cm-1": 526, "symmetry": "Bu (⊥ b)", "relative_intensity": 14, "raman_active": false, "kinetic_energy": "O 66%, P 30%", "motion": "bends P₂O₇ groups"}, {"frequency_cm-1": 527, "symmetry": "Bg", "relative_intensity": null, "raman_active": true, "kinetic_energy": "O 68%, P 30%", "motion": "bends P₂O₇ groups"}, {"frequency_cm-1": 531, "symmetry": "Au (∥ b)", "relative_intensity": 3, "raman_active": false, "kinetic_energy": "O 69%, P 29%", "motion": "bends P₂O₇ groups"}, {"frequency_cm-1": 555, "symmetry": "Ag", "relative_intensity": null, "raman_active": true, "kinetic_energy": "O 66%, P 33%", "motion": "bends P₂O₇ groups"}, {"frequency_cm-1": 562, "symmetry": "Bu (⊥ b)", "relative_intensity": 4, "raman_active": false, "kinetic_energy": "O 66%, P 29%", "motion": "bends P₂O₇ groups"}, {"frequency_cm-1": 569, "symmetry": "Bg", "relative_intensity": null, "raman_active": true, "kinetic_energy": "O 65%, P 33%", "motion": "bends P₂O₇ groups"}, {"frequency_cm-1": 579, "symmetry": "Bu (⊥ b)", "relative_intensity": 6, "raman_active": false, "kinetic_energy": "O 72%, P 24%", "motion": "bends P₂O₇ groups"}, {"frequency_cm-1": 579, "symmetry": "Au (∥ b)", "relative_intensity": 0, "raman_active": false, "kinetic_energy": "O 78%, P 21%", "motion": "bends P₂O₇ groups"}, {"frequency_cm-1": 581, "symmetry": "Au (∥ b)", "relative_intensity": 15, "raman_active": false, "kinetic_energy": "O 63%, P 31%", "motion": "bends P₂O₇ groups"}, {"frequency_cm-1": 584, "symmetry": "Bg", "relative_intensity": null, "raman_active": true, "kinetic_energy": "O 75%, P 22%", "motion": "bends P₂O₇ groups"}, {"frequency_cm-1": 598, "symmetry": "Ag", "relative_intensity": null, "raman_active": true, "kinetic_energy": "O 77%, P 19%", "motion": "bends P₂O₇ groups"}, {"frequency_cm-1": 601, "symmetry": "Bg", "relative_intensity": null, "raman_active": true, "kinetic_energy": "O 69%, P 30%", "motion": "bends P₂O₇ groups"}, {"frequency_cm-1": 611, "symmetry": "Ag", "relative_intensity": null, "raman_active": true, "kinetic_energy": "O 73%, P 27%", "motion": "bends P₂O₇ groups"}, {"frequency_cm-1": 612, "symmetry": "Bu (⊥ b)", "relative_intensity": 3, "raman_active": false, "kinetic_energy": "O 65%, P 31%", "motion": "bends P₂O₇ groups"}, {"frequency_cm-1": 614, "symmetry": "Au (∥ b)", "relative_intensity": 0, "raman_active": false, "kinetic_energy": "O 68%, P 29%", "motion": "bends P₂O₇ groups"}, {"frequency_cm-1": 747, "symmetry": "Au (∥ b)", "relative_intensity": 9, "raman_active": false, "kinetic_energy": "P 50%, O 50%", "motion": "stretches P–O symmetrically"}, {"frequency_cm-1": 751, "symmetry": "Ag", "relative_intensity": null, "raman_active": true, "kinetic_energy": "P 51%, O 49%", "motion": "stretches P–O symmetrically"}, {"frequency_cm-1": 757, "symmetry": "Bu (⊥ b)", "relative_intensity": 1, "raman_active": false, "kinetic_energy": "O 51%, P 49%", "motion": "stretches P–O symmetrically"}, {"frequency_cm-1": 766, "symmetry": "Bg", "relative_intensity": null, "raman_active": true, "kinetic_energy": "O 54%, P 45%", "motion": "stretches P–O symmetrically"}, {"frequency_cm-1": 928, "symmetry": "Ag", "relative_intensity": null, "raman_active": true, "kinetic_energy": "O 78%, P 22%", "motion": "stretches P–O"}, {"frequency_cm-1": 929, "symmetry": "Bu (⊥ b)", "relative_intensity": 77, "raman_active": false, "kinetic_energy": "O 78%, P 22%", "motion": "stretches P–O"}, {"frequency_cm-1": 934, "symmetry": "Bg", "relative_intensity": null, "raman_active": true, "kinetic_energy": "O 78%, P 22%", "motion": "stretches P–O"}, {"frequency_cm-1": 935, "symmetry": "Au (∥ b)", "relative_intensity": 18, "raman_active": false, "kinetic_energy": "O 77%, P 23%", "motion": "stretches P–O"}, {"frequency_cm-1": 1012, "symmetry": "Bu (⊥ b)", "relative_intensity": 9, "raman_active": false, "kinetic_energy": "O 84%, P 16%", "motion": "stretches P–O"}, {"frequency_cm-1": 1012, "symmetry": "Bg", "relative_intensity": null, "raman_active": true, "kinetic_energy": "O 85%", "motion": "stretches P–O"}, {"frequency_cm-1": 1014, "symmetry": "Ag", "relative_intensity": null, "raman_active": true, "kinetic_energy": "O 90%", "motion": "stretches P–O"}, {"frequency_cm-1": 1020, "symmetry": "Au (∥ b)", "relative_intensity": 17, "raman_active": false, "kinetic_energy": "O 91%", "motion": "stretches P–O"}, {"frequency_cm-1": 1046, "symmetry": "Bu (⊥ b)", "relative_intensity": 37, "raman_active": false, "kinetic_energy": "O 77%, P 23%", "motion": "stretches P–O"}, {"frequency_cm-1": 1055, "symmetry": "Bg", "relative_intensity": null, "raman_active": true, "kinetic_energy": "O 76%, P 24%", "motion": "stretches P–O"}, {"frequency_cm-1": 1057, "symmetry": "Au (∥ b)", "relative_intensity": 16, "raman_active": false, "kinetic_energy": "O 81%, P 19%", "motion": "stretches P–O"}, {"frequency_cm-1": 1057, "symmetry": "Ag", "relative_intensity": null, "raman_active": true, "kinetic_energy": "O 73%, P 27%", "motion": "stretches P–O"}, {"frequency_cm-1": 1070, "symmetry": "Bu (⊥ b)", "relative_intensity": 22, "raman_active": false, "kinetic_energy": "O 69%, P 31%", "motion": "stretches P–O"}, {"frequency_cm-1": 1073, "symmetry": "Au (∥ b)", "relative_intensity": 40, "raman_active": false, "kinetic_energy": "O 65%, P 35%", "motion": "stretches P–O antisymmetrically"}, {"frequency_cm-1": 1073, "symmetry": "Bg", "relative_intensity": null, "raman_active": true, "kinetic_energy": "O 71%, P 29%", "motion": "stretches P–O"}, {"frequency_cm-1": 1075, "symmetry": "Ag", "relative_intensity": null, "raman_active": true, "kinetic_energy": "O 65%, P 35%", "motion": "stretches P–O antisymmetrically"}, {"frequency_cm-1": 1097, "symmetry": "Au (∥ b)", "relative_intensity": 47, "raman_active": false, "kinetic_energy": "O 57%, P 42%", "motion": "stretches P–O antisymmetrically"}, {"frequency_cm-1": 1099, "symmetry": "Bg", "relative_intensity": null, "raman_active": true, "kinetic_energy": "O 58%, P 42%", "motion": "stretches P–O antisymmetrically"}, {"frequency_cm-1": 1102, "symmetry": "Bu (⊥ b)", "relative_intensity": 33, "raman_active": false, "kinetic_energy": "O 61%, P 39%", "motion": "stretches P–O antisymmetrically"}, {"frequency_cm-1": 1105, "symmetry": "Bg", "relative_intensity": null, "raman_active": true, "kinetic_energy": "O 63%, P 37%", "motion": "stretches P–O antisymmetrically"}, {"frequency_cm-1": 1106, "symmetry": "Ag", "relative_intensity": null, "raman_active": true, "kinetic_energy": "O 58%, P 42%", "motion": "stretches P–O antisymmetrically"}, {"frequency_cm-1": 1114, "symmetry": "Bu (⊥ b)", "relative_intensity": 64, "raman_active": false, "kinetic_energy": "O 59%, P 41%", "motion": "stretches P–O antisymmetrically"}, {"frequency_cm-1": 1116, "symmetry": "Bu (⊥ b)", "relative_intensity": 100, "raman_active": false, "kinetic_energy": "O 64%, P 36%", "motion": "stretches P–O antisymmetrically"}, {"frequency_cm-1": 1123, "symmetry": "Ag", "relative_intensity": null, "raman_active": true, "kinetic_energy": "O 69%, P 31%", "motion": "stretches P–O"}, {"frequency_cm-1": 1136, "symmetry": "Au (∥ b)", "relative_intensity": 0, "raman_active": false, "kinetic_energy": "O 61%, P 39%", "motion": "stretches P–O antisymmetrically"}, {"frequency_cm-1": 1213, "symmetry": "Au (∥ b)", "relative_intensity": 0, "raman_active": false, "kinetic_energy": "O 61%, P 39%", "motion": "stretches P–O antisymmetrically"}, {"frequency_cm-1": 1215, "symmetry": "Ag", "relative_intensity": null, "raman_active": true, "kinetic_energy": "O 62%, P 38%", "motion": "stretches P–O antisymmetrically"}, {"frequency_cm-1": 1239, "symmetry": "Bg", "relative_intensity": null, "raman_active": true, "kinetic_energy": "O 62%, P 38%", "motion": "stretches P–O antisymmetrically"}]}, "ground_state": {"method": "r²SCAN+U", "program": "dft", "energy_above_hull_meV_per_atom": 8, "magnetic_order": "ferrimagnetic"}, "notes_on_the_results": {"notes": ["The Born charges, as means over directions and each element's atoms, are 2.74 for Ba, 4.01 for Fe, 3.92 for P and −1.89 for O. A line's dipole needn't follow from the mean Born charges, since their principal values run from 3.07 to 4.49 for P and from −3.47 to −1.01 for O.", "The remaining notes are on the crystal's structure and ground state.", "The crystal lies 8 meV per atom above another structure of this formula, a measured one (COD 1562446) in space group P-1.", "Its opposed Fe moments are equal, as in an antiferromagnet, and it counts as ferrimagnetic only because no symmetry relates their sites."]}, "run_times": {"this_property": ["r²SCAN+U finite-difference Γ-point phonons with their ground state (42 atoms, 32 k-points, spin-polarised): 28 min on 16 vCPUs (AMD EPYC).", "r²SCAN+U single point with Berry-phase polarisation, 64 runs (42 atoms, 48 k-points, spin-polarised): 20 to 68 s each on 16 vCPUs, summing to 57 min.", "HSE06 single point (42 atoms, 12 k-points, spin-polarised): 65 s on 16 vCPUs (AMD EPYC).", "HSE06 DFPT permittivity and Born charges with their ground state (42 atoms, 12 k-points, further k-points of its own for the field's response, spin-polarised): 11 min on 32 vCPUs (AMD EPYC).", "Together these used 29 vCPU-hours."]}}